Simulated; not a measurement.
{"formula": "Hf2TiNi2Pd2As4", "space_group": "Pm", "property": "band gap", "method": {"name": "HSE06, without phonons or spin–orbit coupling, but for the values that name the coupling", "program": "dft", "known_error": "In our tests HSE06 closed several narrow gaps, of up to 0.3 eV, and an optical one of 0.75 eV. A zero can also be false where the real crystal has a lower symmetry."}, "structure": {"cell": {"a": 6.372, "b": 3.804, "c": 7.459, "beta": 91.25}, "sites": [["Hf", "1a", 0, 0, 0], ["Hf", "1b", 0.44, 0.5, 0.499], ["Ti", "1a", 0.5048, 0, 0.8641], ["Ni", "1a", 0.1145, 0, 0.6326], ["Ni", "1b", 0.8308, 0.5, 0.7393], ["Pd", "1a", 0.6054, 0, 0.2521], ["Pd", "1b", 0.3173, 0.5, 0.1244], ["As", "1a", 0.178, 0, 0.3253], ["As", "1a", 0.7377, 0, 0.5743], ["As", "1b", 0.2116, 0.5, 0.7981], ["As", "1b", 0.7162, 0.5, 0.0421]], "relaxed_in": "r²SCAN", "starting_structure": "a calculated one from the Open Quantum Materials Database"}, "values": {"band_gap_eV": 0.0, "band_gap_with_spin_orbit_eV": 0.0}, "ground_state": {"method": "r²SCAN", "program": "dft", "energy_above_hull_meV_per_atom": 20, "band_gap_eV": 0.0, "band_gap_with_spin_orbit_eV": 0.0, "magnetic_order": "none"}, "notes_on_the_results": {"notes": ["The valence and conduction bands overlap, by at least 0.61 eV.", "When HSE06 is made self-consistent with spin–orbit coupling, any gap is still under 0.05 eV."]}, "run_times": {"this_property": ["HSE06 single point with band energies (11 atoms, 105 k-points, bands at 16 k-points): 71 s on 16 vCPUs (AMD EPYC).", "HSE06+SOC single point with band energies (11 atoms, 105 k-points, bands at 4 k-points): 5.5 min on 32 vCPUs (AMD EPYC).", "Together these used 3.2 vCPU-hours."]}}